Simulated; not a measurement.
{"title": "Diffusion of Ta through HfB₂, by Hf vacancies", "series": ["Guests in HfB₂, on the Hf site", "Ta in conducting borides, oxides and phosphides, on a metal's site"], "method": "Plane-wave PAW DFT in our DFT code, in a neutral periodic cell of the ideal crystal, of fixed size, at 0 K, with no zero-point energy or spin–orbit coupling. The learned potential PET-OMat-S 1.0 proposed starting structures, and gives none of the values. r²SCAN relaxed them with quicker settings: a 2×2×2 k-mesh, a smearing of 0.2 eV, coarser grids, larger cores for a host's late metals, and plane waves that fade out around 390 eV. r²SCAN's energies are single points at those structures, on a 5×5×5 mesh (interpolated from a coarser one) with that cutoff at 390 eV and a search for lower electronic and magnetic states, and are extrapolated from a smearing of 0.1 eV to none. PBEsol, RPBE and optB86b-vdW gave single points on the coarse mesh, with spin only where r²SCAN has moments and with those structures stretched to each one's own lattice, and take r²SCAN's correction for the mesh. Tantalum has 13 valence electrons.", "search": "The potential found 8 forms and tried 31 paths between them. r²SCAN then made 11 relaxations, screened the saddles that could matter by single points, and made 6 climbing-image elastic bands, from bent starts. No saddle's vibrations were calculated. The search allows one vacancy, within 5.7 Å of the guest, and at most one host atom on a wrong site, so it leaves out clusters of vacancies. This is diffusion through the perfect lattice, while in a real film grain boundaries are often much faster.", "definitions": "The migration barrier is the highest saddle of the lowest path found on which the guest can travel without end, over the defect's lowest form. The pair has to travel as a whole, so the vacancy must also get round the guest, or leave it and come back. A binding energy is positive where the two attract. The activation energies are the highest saddle over the lone guest on its site, with and without the cost of making the vacancy, and hold at low temperature while few guests are paired. But where a vacancy costs less than the binding energy, most guests on these sites are paired in equilibrium, so the one with equilibrium vacancies counts from the pair, and equals the migration barrier. Clusters aren't allowed for. A guest that prefers another sort of site has to pay that difference too. A removed host atom goes to a reservoir at either of two limits. Each is where the host meets that pure element (hexagonal close-packed Hf; α-rhombohedral B) or, if that comes first, where the other element's vacancies cost nothing. Each method has its own limits, which are named as in r²SCAN. These are outer bounds, which ignore antisites, the host's other compounds and any that the guest would form. A relaxation volume is by how much the defect would swell the crystal at a fixed shape (which the bulk modulus also assumes), and directions are on the conventional cell's three axes.", "known_errors": "Against measurements, the main method's activation energies with equilibrium vacancies, taken at a pure element's chemical potential or midway between the two and not at these records' narrower limits, were 51% off on average (2.25 eV, and at worst 101% too high, for Mo in MoSi₂) for 10 cases in TiC, ZrC, NbC, NiAl, MoSi₂, TiSi₂, CoSi₂ and TiN, and 9 were too high. That misses our mark for the values. The other functionals erred alike. The cell's size and the search's limits explain a part. The rest, which wasn't tested, is probably that real samples are off stoichiometry, and diffuse by clusters of defects or along boundaries. So diffusion in a real film may be many decades faster. The barrier wasn't checked apart from the other terms. In tests, a final mesh 1.6 times as dense moved 9 barriers by 0.01 eV on average (0.4% of their size, and 0.03 eV at most), and 21 vacancies' formation energies by 0.03 eV on average (1.4% of their size, and 0.13 eV at most). Cells of twice the size moved 14 barriers by 0.09 eV on average (3.0% of their size, and 0.39 eV at most), and 12 vacancies' formation energies by 0.07 eV on average (2.3% of their size, and 0.29 eV at most). VASP in our DFT code's place moved 7 barriers by 0.01 eV on average (0.3% of their size, and 0.02 eV at most), and 4 vacancies' formation energies by 0.01 eV on average (0.3% of their size, and 0.02 eV at most). The search can miss a lower path or form. Of 53 routes that a test searched again, twice as hard and with other potentials, 4 ended with a saddle or a resting form over 0.1 eV lower, and 2 with one that much higher, by up to 23% of the barrier. Binding energies are less sure in proportion. The denser mesh moved 7 of them by 0.03 eV on average (9% of their size, and 0.06 eV at most), and the larger cells moved 10 by 0.04 eV (10%, and 0.14 eV at most).", "host": {"name": "HfB₂", "structure": "AlB₂ type", "space_group": "P6/mmm (191)", "r²SCAN lattice constants, Å": [3.137, 3.137, 3.479], "r²SCAN bulk modulus, GPa": 258, "supercell": "192 sites, at least 12.55 Å from their images", "formation energy, eV per atom": {"r²SCAN": -1.07, "PBEsol": -1.08, "RPBE": -0.98, "optB86b-vdW": -1.04}, "r²SCAN mean Bader charges, e": {"Hf": 1.7, "B": -0.85}, "r²SCAN chemical potentials, in eV from the pure elements'": {"Hf-rich": {"Hf": 0.0, "B": -1.6}, "B-rich": {"Hf": -3.21, "B": 0.0}}}, "values": {"migration barrier, eV": {"r²SCAN": 7.34, "PBEsol": 7.48, "RPBE": 7.03, "optB86b-vdW": 7.2}, "vacancy's formation energy, eV": {"against pure Hf": {"r²SCAN": 4.62, "PBEsol": 5.1, "RPBE": 4.33, "optB86b-vdW": 4.76}, "Hf-rich": {"r²SCAN": 4.62, "PBEsol": 5.1, "RPBE": 4.33, "optB86b-vdW": 4.76}, "B-rich": {"r²SCAN": 1.41, "PBEsol": 1.86, "RPBE": 1.39, "optB86b-vdW": 1.63}}, "activation energy with equilibrium vacancies, eV": {"Hf-rich": {"r²SCAN": 11.61, "PBEsol": 12.22, "RPBE": 11.02, "optB86b-vdW": 11.61}, "B-rich": {"r²SCAN": 8.4, "PBEsol": 8.98, "RPBE": 8.09, "optB86b-vdW": 8.48}}, "binding energy of the lowest pair, eV": {"r²SCAN": 0.35, "PBEsol": 0.36, "RPBE": 0.34, "optB86b-vdW": 0.35}, "activation energy at a fixed concentration of vacancies, eV": {"r²SCAN": 6.99, "PBEsol": 7.12, "RPBE": 6.69, "optB86b-vdW": 6.85}, "r²SCAN binding energy of a pair 5.43 Å apart, partly with the quicker settings, eV": 0.14, "the path's highest hop that moves the guest": {"in which": "the guest moves 3.07 Å", "its top over the lowest pair, eV": {"r²SCAN": 7.34, "PBEsol": 7.48, "RPBE": 7.03, "optB86b-vdW": 7.2}}, "directions": "That barrier is for travel within the (0 0 1) plane or any equivalent. A vacancy that goes further than 5.7 Å from the guest wasn't tried, and might open more directions at that barrier.", "migration barrier in all three dimensions (an upper bound), eV": {"r²SCAN": 9.07, "PBEsol": 9.18, "RPBE": 8.58, "optB86b-vdW": 8.95}, "agreement": "r²SCAN, PBEsol, RPBE and optB86b-vdW put the migration barrier from 7.03 to 7.48 eV, a spread of 6% of r²SCAN's value."}, "rates": {"about": "Each is log₁₀ of a rate in s⁻¹, as ν exp(−E/kT) with that functional's energy. ν is 4.5 THz, the frequency in a sine-shaped well of the limiting hop's r²SCAN height, length and mass. That leaves out the entropy and the number of equivalent hops, which can add two or more decades, and an error of 0.1 eV is 0.75 decades at 400 °C.", "one pair's passages over the highest saddle": {"100 °C": {"r²SCAN": -86.4, "PBEsol": -88.4, "RPBE": -82.3, "optB86b-vdW": -84.5}, "400 °C": {"r²SCAN": -42.3, "PBEsol": -43.3, "RPBE": -40.0, "optB86b-vdW": -41.2}, "800 °C": {"r²SCAN": -21.8, "PBEsol": -22.5, "RPBE": -20.4, "optB86b-vdW": -21.1}}}, "the lowest form, in r²SCAN": {"form": "The guest is on a site of Hf, 0.03 Å from its centre. Empty site: Hf (3.1 Å from the guest).", "guest's nearest atoms' distances, Å": {"B": [2.46, 2.46, 2.46, 2.46, 2.49, 2.5, 2.5, 2.5, 2.51, 2.51, 2.52, 2.52], "Hf": [3.09, 3.1, 3.14, 3.14, 3.16]}, "guest's Bader charge, e": 1.51, "guest's Bader volume, Å³": 12.5, "guest's moment, μB": 0.0, "relaxation volume, Å³": -6.2, "atoms around the guest (x y z from it, Å)": "B -1.55 -0.90 -1.69; B -1.54 -0.90 1.69; B -0.01 -1.79 -1.69; B -0.01 -1.79 1.69; B 1.56 -0.88 -1.73; B -1.54 0.92 -1.73; B -1.54 0.92 1.73; B 1.57 -0.88 1.73; B 0.01 1.83 -1.73; B 1.57 0.93 -1.73; B 0.01 1.83 1.73; B 1.58 0.93 1.73; Hf -3.09 -0.01 0.00; Hf 1.54 -2.68 0.00; Hf 3.14 0.02 0.00; Hf -1.55 2.73 0.00; Hf 1.58 2.74 0.00; Hf 0.01 0.02 -3.47; Hf 0.01 0.02 3.47"}, "the highest saddle, in r²SCAN": {"on a hop in which": "the guest moves 3.07 Å", "guest's nearest atoms' distances, Å": {"B": [2.17, 2.17, 2.19, 2.19], "Hf": [2.73, 2.79]}, "guest's Bader charge, e": 1.35, "guest's Bader volume, Å³": 14.7, "guest's moment, μB": 0.0, "relaxation volume, Å³": 2.0, "atoms around the guest (x y z from it, Å)": "B 0.77 -0.45 1.98; B 0.77 -0.45 -1.98; B -0.87 0.50 1.95; B -0.87 0.50 -1.95; Hf 2.36 -1.36 0.00; Hf -2.42 1.39 0.00; B 2.26 0.49 1.72; B 2.26 0.49 -1.72; B 0.71 -2.20 1.72; B 0.71 -2.20 -1.73; B -2.36 -0.44 1.73; B -0.80 2.26 1.73; B -2.36 -0.44 -1.73; B -0.80 2.26 -1.73"}, "path": {"about": "Energies here are r²SCAN's with the quicker settings, over form A, which is the lowest with the final ones. These hops can be repeated without end, and each round advances the guest by 1.57 Å along [1 0 0] on average.", "forms": {"A": {"energy, eV": 0.0, "form": "The guest is on a site of Hf, 0.03 Å from its centre. Empty site: Hf (3.1 Å from the guest)."}}, "hops": [{"from": "A", "to": "A", "in which": "the guest moves 3.07 Å", "top, eV": 7.26}, {"from": "A", "to": "A", "in which": "an atom of Hf moves 3.05 Å", "top, eV": 6.62}]}, "run_times": ["r²SCAN relaxation of the perfect supercell, in our DFT code (192 atoms): 156 s on 16 vCPUs (AMD EPYC).", "r²SCAN single points at the full cutoff, on the fine mesh with a search for lower electronic states, and on the coarse mesh, in our DFT code, 2 runs (191 to 192 atoms): 618 to 820 s each on 32 vCPUs (AMD EPYC, Intel Xeon).", "single points in PBEsol, RPBE, optB86b-vdW, in our DFT code, 2 runs (191 to 192 atoms): 311 to 330 s each on 8 vCPUs (AMD EPYC).", "relaxations of a reference crystal or molecule in each functional, in our DFT code, 8 runs (1 to 36 atoms): 5 to 49 s each on 8 vCPUs (AMD EPYC).", "a search for forms and paths with the learned potential PET-OMat-S 1.0, which only proposes structures (191 atoms): 1,293 s on 8 vCPUs (Intel Xeon).", "a stretch of the search for the lowest path, which is many r²SCAN relaxations and elastic bands, in our DFT code (191 atoms): 297 s on one H100.", "r²SCAN single points at the full cutoff, on the fine mesh with a search for lower electronic states, and on the coarse mesh, in our DFT code, 4 runs (191 to 192 atoms): 42 to 81 s each on one H100.", "single points in PBEsol, RPBE, optB86b-vdW, in our DFT code, 2 runs (191 to 192 atoms): 14 to 25 s each on one H100.", "a search for single sites' forms with the learned potential PET-OMat-S 1.0, which only proposes structures, 2 runs (191 to 192 atoms): 142 to 1,089 s each on 4 vCPUs (AMD EPYC).", "r²SCAN relaxations of one site, in our DFT code, 2 runs (191 to 192 atoms): 166 to 586 s each on 8 vCPUs (AMD EPYC, Intel Xeon 6975P-C)."]}